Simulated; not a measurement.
{"formula": "Zn7P10", "space_group": "Fdd2", "property": "point defect", "of": {"defect": "Zn vacancy", "site": ["Zn", "16b", 0.1117, 0.2896, 0.6666]}, "method": {"name": "r²SCAN supercell at one k-point, searched from several starting structures in PBEsol, corrected for its size, and set against HSE06's band edges", "program": "VASP 6.6.1, with our DFT code for the band edges and the permittivity, and pydefect 0.10.1 for the correction"}, "notes": ["The remaining notes are on the crystal's structure and ground state.", "The gap in r²SCAN is typically 20 to 30% too narrow, by our tests."], "caution": "Some of these results are doubtful; see the notes after them.", "values": {"host_band_gap_eV": 2.12, "stable_charges": [0, -1, -2], "further_charges_may_be_stable": true, "transition_levels": [{"charges": "0/-1", "above_valence_band_eV": null, "below_conduction_band_eV": null}, {"charges": "-1/-2", "above_valence_band_eV": 0.9, "below_conduction_band_eV": 1.21}], "formation_energy_with_fermi_level_at_valence_band_top_eV": {"0": null, "-1": 2.67, "-2": 3.57}, "formation_energy_with_fermi_level_in_mid_gap_eV": 1.45, "growth_for_these_energies": {"favours_the_defect": "most", "chemical_potentials_from_elements_at_0_K_eV": {"Zn": -0.2}, "in_equilibrium_with": ["the phases into which the crystal would decompose, in its place", "solid ZnP₂ from the Materials Project", "solid Zn₃P₂ from the Materials Project"]}, "unpaired_electrons": {"-1": 1, "-2": 0}, "capture_of_a_carrier": {"charge_before": -1, "captures": "electron", "zero_phonon_line_eV": 1.21, "relaxation_energy_eV": 0.38, "mean_phonon_energy_meV": 18, "huang_rhys_factor": 20.9, "classical_barrier_to_nonradiative_capture_eV": 0.45, "emission_peak_if_radiative_eV": 0.83, "emission_width_at_300_K_eV": 0.34}}, "structure": {"cell": {"a": 21.507, "b": 26.074, "c": 4.36}, "sites": [["Zn", "8a", 0, 0, 0], ["Zn", "16b", 0.0002, 0.2019, 0.4709], ["Zn", "16b", 0.1117, 0.2896, 0.6666], ["Zn", "16b", 0.1204, 0.4226, 0.2698], ["P", "16b", 0.036, 0.1376, 0.821], ["P", "16b", 0.0416, 0.0611, 0.6375], ["P", "16b", 0.0439, 0.4402, 0.8615], ["P", "16b", 0.0497, 0.3696, 0.5967], ["P", "16b", 0.0798, 0.2482, 0.2149]], "relaxed_in": "r²SCAN", "starting_structure": "a calculated one from the Materials Cloud three-dimensional crystals database, as copied in the data set Massive Atomic Diversity"}, "ground_state": {"method": "r²SCAN", "program": "our DFT code", "energy_above_hull_meV_per_atom": 71, "magnetic_order": "none"}, "notes_on_the_results": {"notes": ["Charges from +2 to −2 were calculated, in a supercell of 102 atoms whose images lie 12.6 Å apart. There, at one mean-value k-point, away from Γ, VASP relaxed 13 defect structures with PBEsol, and then, with r²SCAN, the best at each charge that the defect held. A relaxation stops, often at its first step in the second functional, once it is predicted to gain under 4 meV more in the first or 8 meV in the second, and that gain is counted. One that runs out of steps may have up to 50 meV left. The size correction (after Kumagai and Oba) uses a static permittivity of 18 to 20 by axis. Of three sites it is on the one that is lowest at a charge of 0, by 0.03 and 0.22 eV in PBEsol. Its other charges were started only there, and on another site its levels may differ. Of the four sites that Zn has, only three were calculated.", "Aligned by the mean electrostatic potential, HSE06's valence-band top lies 0.28 eV below r²SCAN's, and its conduction-band bottom 0.14 eV above r²SCAN's, whose gap is 1.69 eV with the supercell's settings. Unless it is said below, a deep level stays put while those edges move, so its depth changes by that edge's shift.", "The level (0/−1) isn't given: a further hole may well be held like the one before it, but this method can't show how deeply. It isn't known whether the defect can turn positive.", "At a charge of −1, with one unpaired electron and 66% of the atoms' spin on one P, its 4 nearest P (at first 2.35 to 2.71 Å away) move by up to 0.3 Å outwards and 0.1 Å inwards, and its nearest Zn (at first 2.76 Å away) moves about 0.25 Å inwards. At a charge of −2, its 4 nearest P (at first 2.35 to 2.71 Å away) move by up to 0.1 Å outwards and 0.1 Å inwards, and its nearest Zn (at first 2.76 Å away) moves about 0.3 Å inwards.", "These energies put the crystal 71 meV per atom above its competing phases of other formulas, so it is taken as level with them, which narrows the chemical potentials' range or fixes them.", "At a charge of −1 the defect can capture an electron from the conduction-band bottom, which frees 1.21 eV. The atoms then move, by 3.5 amu^½ Å in mass-weighted distance, and give 0.38 eV to phonons, so the emission peaks at 0.83 eV. Of that relaxation, 0.05 eV is the correction for the cell's size, mostly for the ions' polarisation beyond it. The motion and its forces are only those within the cell. By the forces that set off that motion, the phonons' mean energy is 18 meV, and so the Huang–Rhys factor is 21. That makes the band 0.20 eV wide at half its height in the cold, and 0.34 eV at 300 K. The two states' parabolas cross 0.45 eV up, which is the classical barrier to capture without light. Any error in HSE06's gap passes into these energies. Stiff modes rule the phonons' mean energy, so the Huang–Rhys factor is a lower bound. In our tests in GaN, this method's emission peaks were 0.15 to 0.9 eV too low.", "These further numbers aren't settled. By r²SCAN's own states, at 0, −1 and −2, (0/−1) lies 0.37 eV inside the valence band. A carrier in a wide orbital is counted from its band edge there, and moves with it from r²SCAN to HSE06. The energy of so spread a hole depends on the cell. At its one k-point, the perfect crystal's highest filled level lies 0.10 eV below the valence-band top.", "Two or more of the vacancy's holes can bond the anions around it in many ways, and the search began from few of those. In our tests on cations' vacancies a wider one lowered some states by over 1 eV, and changed the stable charges of 25 of 38, mostly by adding a positive one low in the gap. So at the charges that hold that many holes the energy may be too high, and a stable charge or a level may be missing or wrong. A separate search, for the crystal's doping limits, found this defect lower, with a formation energy at the valence-band top of 2.07 eV at a charge of +1, though perhaps on another site. So a stable charge or a level may be missing or wrong here.", "These numbers aren't settled, and are only for information. With the Fermi level at the valence-band top, the formation energy came out at 2.64 eV or less at a charge of 0. A bound isn't a run's energy, but that of the next charge with a weakly bound carrier added.", "With the Fermi level less than 0.33 eV below the conduction-band bottom its energy is below zero, so it would form until it had pushed the Fermi level back. No growth is in equilibrium with so unstable a crystal. Its own atoms' chemical potentials are on average 0.07 eV higher than those that are used, and one element's may be many times that, which would shift the formation energies, but not the levels."], "on_the_method": {"known_error": "This sort of defect wasn't checked systematically, but donors' levels deeper than 0.1 eV were 0.4 eV from measured ones on average, and anion vacancies' 0.6 eV; formation energies were 0.5 eV off for Schottky and Frenkel pairs, nearly all in halides, and a like calculation of neutral oxygen vacancies was 0.8 eV off."}}, "run_times": {"this_property": ["Our DFT code, r²SCAN single point (34 atoms, 24 k-points): 27 s on 4 vCPUs (AMD EPYC).", "Our DFT code, HSE06 single point with band energies (34 atoms, 24 k-points, bands at 4 k-points): 5.6 min on 32 vCPUs (AMD EPYC).", "Our DFT code, r²SCAN single point with band energies (34 atoms, 40 k-points, bands at 4 k-points): 17 s on 16 vCPUs (AMD EPYC).", "Our DFT code, r²SCAN DFPT Γ-point phonons, permittivity and Born charges with their ground state (34 atoms, 36 k-points, 243-point k-mesh for the density and further k-points of its own for the field's response): 6.6 min on 16 vCPUs (AMD EPYC).", "pydefect, finite-size charge corrections, 13 runs: 2 to 3 s each on 4 vCPUs (Intel Xeon), summing to 28 s.", "Its runs, timed or not, include those on the perfect crystal, and any on an element, but not those behind its hull of competing phases."]}}